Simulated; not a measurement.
{"material": "Fd-3m C(100) on P-6m2 WC(10-10)", "what": "A dielectric film's permittivity, and the inverse capacitance of its ideal interface, calculated in r²SCAN+rVV10", "check_against_measurements": "The interface capacitance from this method failed its check against measurements, so it is only an ideal, abrupt interface's and shouldn't be taken for a real device's. On six measured capacitors it did worse than guessing, being about 60 m²/F too low for two of amorphous Al₂O₃, for which sapphire stood in, and from 7 too low to 9 too high for the others. The permittivities were far better than guessing, but also missed the bars that were set beforehand: the static one through a few crystals with soft modes, and the electronic one narrowly.", "cell": {"method": "Both lattices are from r²SCAN+rVV10 in VASP, and the electrode is strained to fit the film. This is the pair's smallest fit, whose faces needn't be those that would grow. The learned potential PET-MAD, with D3's dispersion, relaxed 32 placings and chose the endings and how the two lie. r²SCAN+rVV10 in our DFT code then relaxed the stack to 0.01 eV/Å, within any symmetry that it nearly had, and with the electrode's last 3 Å held where that potential left it. The DFT runs have no spin. It wasn't searched for unstable modes, and nothing tests whether the two would react.", "film": {"bulk_lattice_lengths_A": [3.559, 3.559, 3.559], "atoms": 130, "thickness_between_outer_atoms_A": 21.5, "plane_at_the_interface_before_relaxing": "5 C"}, "electrode": {"bulk_lattice_lengths_A": [2.905, 2.905, 2.833], "atoms": 32, "thickness_between_outer_atoms_A": 8.4, "plane_at_the_interface_before_relaxing": "4 C", "strain_in_the_plane": "−0.7% and −3.1%"}, "shortest_distance_across": "1.43 Å, from the electrode's C to the film's C"}, "warnings": ["Hydrogen closes the film's outer face."], "definitions": "The permittivity is along the film's normal. For a film of thickness t, 1/C per area is t/(ε ε₀) plus this one interface's inverse capacitance, and a capacitor's other interface adds its own. t counts from where the film would begin if all its atoms had the density of its middle, and each Å by which that plane is moved into the film adds 11.29/ε m²/F. A negative value only means that the film acts thinner than t. The added oxide thickness is the same quantity in Å of SiO₂. The electrode's imperfect screening is included. A small part of that, the Fermi level's rise within its bands, was worked out from its levels outside the program. Here t counts from 0.83 Å above the electrode's highest atom. Our DFT code's own output counts t from the input's dielectric_boundary, midway between the two sides, and lacks that small part, so it prints another value.", "with_relaxed_ions": {"method": "r²SCAN+rVV10, on 5×5 k-points with 0.15 eV of Gaussian smearing. A charged sheet over the film draws in 3×10¹² electrons per cm², and the values come from a straight line through the potential's change in the film. The ions relax in its field, at 0 K, with the film free along its normal and in shear but clamped in its plane. Constant forces cancel those that the first relaxation left.", "program": "Our DFT code (PAW, 500 eV)", "known_error": "The permittivity was a median of 4% from measurements at room temperature, on 39 crystals, but four of the five measured above 30 came out 18 to 110% too high. The inverse capacitance failed its check, and in trials on about 40 stacks a thicker film, a tighter relaxation or an electrode's finer k-mesh moved it by up to 0.8 m²/F, but for one that then fell into another structure.", "errors_from_the_lines_bend_and_any_leak_alone": {"permittivity": 0.02, "inverse_capacitance_m2_per_F": 0.09}, "static_permittivity": 5.8, "inverse_interface_capacitance_m2_per_F": -1.7, "added_oxide_thickness_A": -0.6}, "with_frozen_ions": {"method": "r²SCAN+rVV10, on 5×5 k-points with 0.15 eV of Gaussian smearing. A charged sheet over the film draws in 3×10¹² electrons per cm², and the values come from a straight line through the potential's change in the film. The ions are frozen.", "program": "Our DFT code (PAW, 500 eV)", "known_error": "The permittivity was 5% too high on average, against 36 measured crystals. This inverse capacitance wasn't compared with measurements. A k-mesh twice as fine moved it by up to 0.3 m²/F on ten electrodes. VASP repeated it within 0.5 on five of the six stacks that had a value in both codes.", "errors_from_the_lines_bend_and_any_leak_alone": {"permittivity": 0.02, "inverse_capacitance_m2_per_F": 0.09}, "electronic_permittivity": 5.8, "inverse_interface_capacitance_m2_per_F": -1.3, "added_oxide_thickness_A": -0.5}, "bulk_crystal": {"method": "The dielectric response of the film's bulk crystal in r²SCAN+rVV10, along the film's normal, at 0 K and in a fixed cell", "program": "our DFT code", "known_error": "Against measurements, the electronic value was 5% too high on average (41 crystals). The static one was a median of 5% off (43), but up to 60% too high where a mode is soft, and over three times too high in rutile.", "pressure_at_this_lattice_GPa": -0.5, "static_permittivity": 5.79, "electronic_permittivity": 5.79}, "structure": {"about": "As relaxed above. The first 130 atoms are the film's.", "cell_in_the_plane_A": [[2.516, 5.033], [-5.033, 2.516]], "symbols": "C C C C C C C C C C C C C C C C C C C C C C C C H H C C C C C C C C C C C C C C C C C C C C C C C C H H C C C C C C C C C C C C C C C C C C C C C C C C H H C C C C C C C C C C C C C C C C C C C C C C C C H H C C C C C C C C C C C C C C C C C C C C C C C C H H W C W C W C W C W C W C W C W C W C W C W C W C W C W C W C W C", "positions_A": "-2.65 3.78 36.10; -2.50 2.52 35.26; -1.25 2.52 34.36; -1.25 3.78 33.47; -2.51 3.78 32.58; -2.51 2.52 31.69; -1.25 2.52 30.80; -1.25 3.78 29.91; -2.51 3.78 29.02; -2.51 2.52 28.13; -1.26 2.52 27.24; -1.26 3.78 26.36; -2.51 3.78 25.47; -2.51 2.52 24.58; -1.26 2.52 23.69; -1.26 3.78 22.80; -2.51 3.78 21.91; -2.51 2.53 21.02; -1.26 2.52 20.13; -1.25 3.77 19.24; -2.49 3.78 18.36; -2.50 2.48 17.47; -1.29 2.48 16.47; -1.79 3.88 15.72; -3.65 3.78 36.37; -2.27 3.78 37.13; -2.65 6.30 36.10; -2.50 5.04 35.26; -1.25 5.04 34.36; -1.25 6.30 33.47; -2.51 6.30 32.58; -2.51 5.04 31.69; -1.25 5.04 30.80; -1.25 6.30 29.91; -2.51 6.30 29.02; -2.51 5.04 28.13; -1.26 5.04 27.24; -1.26 6.30 26.36; -2.51 6.30 25.47; -2.51 5.04 24.58; -1.26 5.04 23.69; -1.26 6.30 22.80; -2.51 6.30 21.91; -2.51 5.04 21.02; -1.25 5.04 20.13; -1.25 6.30 19.25; -2.51 6.32 18.38; -2.50 5.10 17.52; -1.31 5.10 16.55; -1.26 6.43 15.69; 1.39 3.78 36.38; -2.27 6.30 37.13; -0.14 1.26 36.10; -5.02 2.52 35.26; -3.77 2.52 34.36; -3.77 3.78 33.47; 0.00 1.26 32.58; 0.00 0.01 31.69; -3.77 2.52 30.80; -3.77 3.78 29.91; 0.00 1.26 29.02; 0.00 0.01 28.13; -3.77 2.52 27.24; -3.77 3.78 26.36; 0.00 1.26 25.47; 0.00 0.01 24.58; -3.77 2.52 23.69; -3.77 3.78 22.80; 0.00 1.26 21.91; 0.00 0.00 21.02; -3.77 2.53 20.13; -3.77 3.78 19.23; -0.02 1.27 18.33; 0.00 0.01 17.47; -3.76 2.56 16.60; -3.39 3.80 15.81; -1.13 1.26 36.38; 0.24 1.26 37.13; -0.14 3.78 36.10; 0.01 2.52 35.26; -3.77 5.04 34.36; 1.26 3.78 33.47; 0.00 3.78 32.58; 0.00 2.52 31.69; -3.77 5.04 30.80; 1.26 3.78 29.91; 0.00 3.78 29.02; 0.00 2.52 28.13; 1.26 2.52 27.24; 1.26 3.78 26.36; 0.00 3.78 25.47; 0.00 2.52 24.58; 1.26 2.52 23.69; 1.26 3.78 22.80; 0.00 3.78 21.91; 0.00 2.52 21.02; 1.26 2.52 20.12; 1.25 3.79 19.24; -0.01 3.77 18.33; 0.00 2.52 17.41; -3.71 5.03 16.61; 1.26 3.68 15.71; -1.13 3.78 36.38; 0.24 3.78 37.13; -0.14 6.30 36.10; 0.01 5.04 35.26; 1.27 5.04 34.36; -1.25 1.26 33.47; -2.51 1.26 32.58; 0.00 5.04 31.69; 1.26 5.04 30.80; -1.25 1.26 29.91; 0.00 6.30 29.02; 0.00 5.04 28.13; 1.26 5.04 27.24; -1.26 1.26 26.36; 0.00 6.30 25.47; 0.00 5.04 24.58; 1.26 5.04 23.69; -1.26 1.26 22.80; 0.00 6.30 21.91; 0.00 5.04 21.02; 1.26 5.04 20.13; -1.26 1.26 19.24; 0.01 6.28 18.35; -0.02 5.01 17.44; 1.23 4.97 16.54; -1.16 1.12 15.68; -1.13 6.30 36.37; -2.27 1.26 37.13; -2.50 3.22 6.00; -1.87 1.33 6.77; -1.24 2.59 8.47; -3.13 1.96 9.33; -2.51 3.22 11.02; -1.86 1.34 11.84; -1.22 2.58 13.46; -3.19 1.80 14.39; 0.02 1.96 6.00; -4.38 2.59 6.77; -3.76 3.85 8.47; -0.61 0.70 9.33; 0.03 1.95 11.01; -4.39 2.58 11.91; -3.75 3.84 13.61; -0.63 0.82 14.39; -1.24 5.73 6.00; -0.61 3.85 6.77; 0.02 5.10 8.47; -1.87 4.48 9.33; -1.25 5.74 11.01; -0.61 3.84 11.83; 0.05 5.11 13.45; -1.78 4.35 14.26; 1.28 4.47 6.00; -3.13 5.10 6.77; -2.50 6.36 8.47; 0.65 3.22 9.33; 1.29 4.47 11.01; -3.12 5.10 11.91; -2.50 6.36 13.61; 0.67 3.35 14.41"}, "run_times": ["structure search with the learned potential PET-MAD and D3 (162 atoms): 684 s on 16 vCPUs (AMD EPYC).", "r²SCAN+rVV10 relaxation of the stack in our DFT code (162 atoms): 302 s on 32 vCPUs (AMD EPYC).", "r²SCAN+rVV10 gating of the stack with frozen ions in our DFT code (162 atoms): 539 s on 16 vCPUs (AMD EPYC).", "r²SCAN+rVV10 gating of the stack with relaxed ions in our DFT code (162 atoms): 799 s on 32 vCPUs (AMD EPYC).", "r²SCAN+rVV10 dielectric response of the bulk crystal in our DFT code (2 atoms): 11 s on 16 vCPUs (AMD EPYC)."]}